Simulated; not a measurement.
{"formula": "C13H16ClCuN3O3", "space_group": "P-1", "property": "Bader charges", "method": {"name": "r²SCAN+rVV10, with Bader's analysis of the density", "program": "our DFT code", "known_error": "In our tests on over 100 crystals, our DFT code's and VASP's mean charges of an element differed by 0.01 e in the median, and by about 0.3 e at most, in perchlorates, where our DFT code's match a calculation with all the electrons."}, "notes": ["Sites are numbered by element in the order of the structure's list, and are given only where an element's atoms differ by 0.05 e or more.", "A Bader charge is not an oxidation state: in a salt it's usually smaller, and in an alloy it also counts how the atoms share the space.", "Our own script averages the atoms' charges, and gives any maximum of the density on a bond between two like atoms of a non-metal or metalloid to those atoms.", "The remaining notes are on the crystal's structure and ground state.", "r²SCAN binds monovalent Cu in oxides too weakly against divalent Cu and the metal, by about 0.1 eV for each Cu atom in our test against measurement. So it makes Cu₂O unstable against CuO and Cu, though the real one is stable. r²SCAN binds monovalent Cu in halides too weakly against divalent Cu and the metal, by 0.3 to 0.5 eV for each Cu atom in our tests against measurement. So it makes the real CuCl, CuBr and CuI unstable, and halides with less Cu too stable.", "Without a U, the gap in r²SCAN+rVV10 of a compound with moments on an open d shell can be several times too narrow.", "r²SCAN+rVV10 can choose the wrong magnetic order, or give one to a crystal that really has none."], "caution": "The crystal's structure or ground state is in some doubt; see the notes after the results.", "values": {"mean_charges_e": {"N": -1.34, "H": 0.17, "Cu": 1.12, "C": 0.35, "O": -1.22, "Cl": -0.74}, "charges_of_unlike_sites_e": {"H1": 0.11, "H2": 0.12, "H3": 0.02, "H4": 0.61, "H5": 0.1, "H6": 0.13, "H7": 0.06, "H8": 0.59, "H9": 0.12, "H10": 0.02, "H11": 0.11, "H12": 0.02, "H13": 0.06, "H14": 0.49, "H15": 0.1, "H16": 0.09, "C1": 1.61, "C2": 0.46, "C3": 0.47, "C4": -0.01, "C5": 0.0, "C6": 0.01, "C7": 1.03, "C8": -0.01, "C9": 1.04, "C10": -0.01, "C11": -0.03, "C12": 0.0, "C13": -0.02}, "mean_basin_volumes_Å3": {"N": 12.5, "H": 5.4, "Cu": 10.8, "C": 9.4, "O": 17.2, "Cl": 30.9}}, "structure": {"cell": {"a": 7.109, "b": 8.771, "c": 11.415, "alpha": 101.65, "beta": 99.15, "gamma": 94.7}, "sites": [["N", "2i", 0.1856, 0.1558, 0.4913], ["N", "2i", 0.1955, 0.8543, 0.3349], ["N", "2i", 0.3073, 0.9319, 0.5473], ["H", "2i", 0.0839, 0.3568, 0.4538], ["H", "2i", 0.103, 0.7721, 0.1505], ["H", "2i", 0.144, 0.6036, 0.9301], ["H", "2i", 0.1613, 0.1794, 0.9594], ["H", "2i", 0.164, 0.5092, 0.6684], ["H", "2i", 0.1949, 0.5047, 0.1464], ["H", "2i", 0.2005, 0.9017, 0.0245], ["H", "2i", 0.2871, 0.2494, 0.0837], ["H", "2i", 0.3146, 0.3725, 0.8287], ["H", "2i", 0.3368, 0.633, 0.8522], ["H", "2i", 0.3393, 0.4406, 0.3424], ["H", "2i", 0.381, 0.6656, 1.0115], ["H", "2i", 0.3797, 0.9157, 0.9374], ["H", "2i", 0.3806, 0.8945, 0.6196], ["H", "2i", 0.3834, 0.0992, 0.7646], ["H", "2i", 0.3877, 0.6507, 0.534], ["Cu", "2i", 0.122, 0.0608, 0.3181], ["C", "2i", 0.1037, 0.8751, 0.8379], ["C", "2i", 0.1513, 0.3062, 0.5265], ["C", "2i", 0.1686, 0.74, 0.2327], ["C", "2i", 0.1966, 0.3894, 0.645], ["C", "2i", 0.2187, 0.5916, 0.2311], ["C", "2i", 0.2452, 0.8468, 0.9402], ["C", "2i", 0.268, 0.0839, 0.5762], ["C", "2i", 0.2774, 0.6766, 0.9331], ["C", "2i", 0.274, 0.8213, 0.4404], ["C", "2i", 0.2806, 0.3141, 0.7334], ["C", "2i", 0.2991, 0.557, 0.3411], ["C", "2i", 0.3171, 0.1616, 0.6992], ["C", "2i", 0.3262, 0.6713, 0.4462], ["O", "2i", 0.0347, 0.0066, 0.8489], ["O", "2i", 0.0492, 0.7784, 0.7372], ["O", "2i", 0.2218, 0.2788, 0.0114], ["Cl", "2i", 0.412, 0.1636, 0.2475]], "relaxed_in": "r²SCAN+rVV10", "starting_structure": "a measured one from the Crystallography Open Database"}, "ground_state": {"method": "r²SCAN+rVV10", "program": "our DFT code", "energy_above_hull_meV_per_atom": 172, "magnetic_order": "antiferromagnetic", "kind_of_order_is_decided_in_this_method": false}, "notes_on_the_results": {"notes": ["The remaining notes are on the crystal's structure and ground state.", "Its volume ends 8% smaller than in the measured structure from which it began. The calculation leaves out thermal and zero-point expansion.", "The magnetic order is undecided, since the lowest states are too close to rank with confidence.", "The gap depends on the order: in r²SCAN+rVV10 and on the same k-points, another state, with a net moment of 1.0 μB per formula unit, has a gap that is 0.08 eV narrower."]}, "run_times": {"this_property": ["Our DFT code, r²SCAN+rVV10 single point with Bader charges (74 atoms, 72 k-points, spin-polarised): 6.1 min on 16 vCPUs (AMD EPYC)."]}}